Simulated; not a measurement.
{"formula": "KMn(SO4)2", "space_group": "C2/m", "property": "relaxed structure and formation energy", "method": {"name": "r²SCAN+U (U = 1.7 eV on Mn)", "program": "dft", "known_error": "On oxides and halides with a U in our tests, it missed measured formation enthalpies by 0.03 eV per atom and volumes by 1% on average. Its competing phases and elements may have used any of our builds. Put on one zero, their energies agreed within 0.13 meV per atom in nine of ten, but about one magnetic run in fifty ended in another state."}, "notes": ["A learned potential took the relaxation's first steps, and DFT finished it. No distortion of lower symmetry was looked for, except any that an order of spins or orbitals brings, so the crystal may be unstable against one.", "The hull is built from a list of measured and predicted phases of these elements, in the same method. Most of those were relaxed by a learned potential and then loosely by DFT, which in a few left the potential's cell as it was.", "The energies of the metals with a U, and of O₂, F₂ and Cl₂, each have a shift that is fitted to measured formation enthalpies.", "A label such as O1 counts that element's sites, in the structure's order.", "The formation energy is relative to bcc K, Mn's fitted energy, orthorhombic S₈ and O₂'s fitted energy.", "Its gap is called direct or indirect in the zone of the magnetic cell, which is twice as large as the crystal's primitive cell and folds its bands.", "In our tests on oxides, the gap in r²SCAN with a U missed measured ones by 0.5 eV on average, and was about as often too wide as too narrow.", "r²SCAN+U can choose the wrong magnetic order, or give one to a crystal that really has none."], "caution": "Some of these results are doubtful; see the notes after them.", "structure": {"cell": {"a": 8.441, "b": 5.09, "c": 7.818, "beta": 92.22}, "sites": [["K", "2a", 0, 0, 0], ["Mn", "2c", 0, 0, 0.5], ["S", "4i", 0.3716, 0, 0.6982], ["O", "4i", 0.2492, 0, 0.5628], ["O", "4i", 0.3168, 0, 0.8714], ["O", "8j", 0.023, 0.2623, 0.3209]], "relaxed_in": "r²SCAN+U (U = 1.7 eV on Mn)", "before_relaxation": {"source": "a calculated one, made by putting other elements into a structure from the Materials Project or the Crystallography Open Database and relaxing it with the learned potential PET-OMat", "space_group": "C2/m", "cell": {"a": 8.673, "b": 5.138, "c": 7.955, "beta": 92.45}, "sites": [["K", "2a", 0, 0, 0], ["Mn", "2c", 0, 0, 0.5], ["S", "4i", 0.3687, 0, 0.7], ["O", "4i", 0.2452, 0, 0.5696], ["O", "4i", 0.3193, 0, 0.8732], ["O", "8j", 0.0284, 0.2627, 0.3205]]}}, "values": {"formation_energy_eV_per_atom": -1.839, "energy_above_hull_meV_per_atom": 0, "band_gap_eV": 1.49, "gap_is_direct": false, "least_direct_gap_eV": 1.53, "density_g_per_cm3": 2.83, "volume_Å3_per_atom": 13.99, "magnetic_order": "antiferromagnetic", "kind_of_order_is_decided_in_this_method": true, "net_moment_μB_per_formula_unit": 0.0, "dimensions_of_bonding": 3, "is_polar": false, "nearest_neighbours_Å": {"S–O": 1.45, "Mn–O": 1.95, "K–O": 2.84}, "neighbours": {"K": "10 O (4 at 2.84, 2 at 2.89 and 4 at 3.12 Å)", "Mn": "6 O (4 at 1.95 and 2 at 2.14 Å) [MnO₆ octahedron, angles 86 to 94°]", "S": "4 O (2 at 1.45 and 2 at 1.51 Å)", "O1": "1 S at 1.45 Å and 1 Mn at 2.14 Å (S–O–Mn 146°)", "O2": "1 S at 1.45 Å and 3 K (1 at 2.89 and 2 at 3.12 Å)", "O3": "1 S at 1.51 Å, 1 Mn at 1.95 Å (S–O–Mn 134°) and 1 K at 2.84 Å"}, "shortest_distances_of_other_pairs_Å": {"K–Mn": 3.91}, "lowest_mixture_of_other_formulas": [{"formula": "Mn2(SO4)3", "space_group": "P2_1/c", "share_of_atoms": 0.425, "formation_energy_eV_per_atom": -1.668, "structure_is_from": "the Materials Project"}, {"formula": "K2S2O7", "space_group": "C2/c", "share_of_atoms": 0.367, "formation_energy_eV_per_atom": -1.902, "structure_is_from": "the Materials Project"}, {"formula": "K2Mn2(SO4)3", "space_group": "P2_12_12_1", "share_of_atoms": 0.158, "formation_energy_eV_per_atom": -1.971, "structure_is_from": "the Materials Project"}, {"formula": "MnO2", "space_group": "P4_2/mnm", "share_of_atoms": 0.05, "formation_energy_eV_per_atom": -1.836, "structure_is_from": "the Materials Project"}], "energy_above_that_mixture_meV_per_atom": -29}, "notes_on_the_results": {"notes": ["Through its 6 O, Mn shares corners with 6 S. Through its 4 O, S shares corners with 3 Mn. That count leaves out K.", "Another structure of this formula, one from OQMD in space group P-1, lies 4 meV per atom below the crystal, which counts as a tie, and its volume is about 2% smaller.", "Occupations of the d shells' natural orbitals, out of 1 for each spin, with U = 1.7 eV on Mn: Mn, majority 0.99 × 3, 0.98, 0.44 and minority 0.21, 0.13, 0.08, 0.05, 0.04.", "The electrons with a U may settle in several states, and this is the lowest that a search found in this cell."]}, "run_times": {"relaxation_and_ground_state": ["The learned potential PET-OMat, first guess at the structure, which DFT may not use (12 atoms): 9 s on 4 vCPUs (AMD EPYC).", "r²SCAN+U single point, 8 runs (spin-polarised): from 9 s (12 atoms, 64 k-points, light settings) to 18 s (12 atoms, 48 k-points) on 4 vCPUs (Intel Xeon), summing to 1.7 min.", "r²SCAN+U single point, 8 runs (spin-polarised): from 4 s (24 atoms, 36 k-points, light settings) to 21 s (12 atoms, 256 k-points) on 16 vCPUs, summing to 76 s.", "r²SCAN+U search for the lowest filling of the orbitals, 2 runs (spin-polarised, light settings): 9 s (12 atoms, 18 k-points) and 15 s (24 atoms, 8 k-points) on 4 vCPUs (Intel Xeon).", "r²SCAN+U relaxation (12 atoms, 48 k-points, spin-polarised, 7 steps): 10 s on 16 vCPUs (Intel Xeon).", "r²SCAN+U single point with band energies, 2 runs (24 atoms, 128 k-points, spin-polarised): 54 s (bands at 76 k-points) and 65 s (bands at 130 k-points) on 16 vCPUs (Intel Xeon).", "Together these used 64 vCPU-minutes."]}}